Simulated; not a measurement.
{"what": "The passage of one Nb atom through graphene with a 21.8° tilt boundary of pentagons and heptagons.", "series": ["Metals through graphene with a 21.8° tilt boundary of pentagons and heptagons (the metal changes)", "Nb through openings in graphene (the opening changes)"], "method": "Plane-wave PAW DFT in our DFT code, with a smooth cutoff about 390 eV, Gaussian smearing of 0.05 eV, a dipole correction and a search for lower electronic states at each minimum and top. Structures, and every value that names no other method, are from r²SCAN+rVV10 on a shifted 2×2 k-mesh, at its own lattice constant. The values of HSE06+rVV10, rev-vdW-DF2, RPBE are single points at those structures, and not their own minima or saddles. HSE06's rVV10 has our DFT code's own fitted damping. RPBE has no dispersion. Each value under energies includes the change that r²SCAN+rVV10 gave on a shifted 4×4 k-mesh. The periodic cell is neutral, with one guest, and the sheet free-standing, with no substrate, metal film or field. Energies are static, with no zero-point or thermal terms, and with collinear spin and no spin–orbit coupling.", "search": "The learned potential PET-MAD-S 1.6 proposed the structures: it dropped the atom on up to ten spots of each face (or of one, where they're alike) and put it at 16 random places in the sheet, all within 2.3 Å of the defect's middle, and relaxed 15 ways through, of which 1 had its minima relaxed in DFT. The minima and tops given here were then relaxed in r²SCAN+rVV10, with every atom free and the cell fixed, the tops by a climbing elastic band. The atom was also dropped into the widest channel in r²SCAN+rVV10 itself. The path is the lowest over all those hops, which may be joined through copies by symmetry. Hops that looked far lower than the highest weren't climbed. No path was tried on which the atom stays behind in place of one of the sheet's, so a lower route may exist.", "lab_check": "The barriers are unchecked, as we found no measured one for a metal's passage through a known opening. Against related measurements, mostly on supported sheets or bulk crystals, r²SCAN+rVV10 missed two of our marks. Taking a top under the free atom's energy plus 0.3 eV as passable, it gave 4 of 5 reported outcomes (3 of them inferred with DFT's help), but not the only one that was blocked, Au at bilayer silica. For K on graphene it gave a binding 46% (0.46 eV) stronger, and a height just over 7% lower, than those on graphite, against marks of 25% and 7%. It met our marks on 6 bond lengths in graphene's holes (1.2% off on average; 4 are EXAFS fits of N-doped carbon powders) and on adatoms' sites and magnetism (5 of 6 right, but not Co's site).", "known_errors": "The search can miss a lower path or minimum. A second one, with other random starts and twice the effort, moved 5 of 58 random cases' barriers by over 0.1 eV: one down by 0.4 eV (53%), and four up by 8 to 14%. Another learned potential led DFT to a barrier over 0.1 eV lower in 2 of 27 (by 4 to 5%), and to such a deeper minimum in 1 of 28 (by 7% of its binding). Cells about twice as large moved 10 barriers by 0.05 eV on average (1.5% of their mean, but 45% of the smallest), and their binding energies by up to 7%, though the cases that depend most on the k-mesh weren't among them. In 4 cases VASP, on the same structures, differed by up to 0.02 eV in the barrier (at most 8%) and up to 0.13 eV in the binding energy (29% of that one).", "definitions": "A minimum counts if the guest has pulled none of the sheet's atoms from its place and lies within 3.1 Å of the defect's axis, or else only where no other was found. A landing is the lowest such one that an atom dropped from that side relaxed into, which can lie within the sheet, or at which the proposed paths stopped at over 0.5 Å from the middle on that side, if the way from there has the same top. A barrier is the path's top over that landing, so it leaves out the energy to get away again afterwards. The binding energy is the free atom's and the empty sheet's, less that of the deepest minimum that counts, which needn't lie on the path. A height is over the sheet's middle plane, as that lies about the atom. The solid metal is bcc Nb.", "empty_sheet": {"cell": "C96", "unstrained_lattice_constant_A": 2.455, "faces_are_alike": true, "widest_straight_channel_radius_to_the_nuclei_A": 1.54, "buckling_A": 0.11, "cell_moment_muB": {"r²SCAN+rVV10": 0.0, "HSE06+rVV10": 0.0, "rev-vdW-DF2": 0.0, "RPBE": 0.0}, "work_function_of_the_upper_face_eV": 4.41, "about": "The cell holds two opposed boundaries, 9.7 Å apart, and its sides were relaxed before the guest came."}, "free_atom_moment_muB": {"r²SCAN+rVV10": 5.0, "HSE06+rVV10": 5.0, "rev-vdW-DF2": 5.0, "RPBE": 5.0}, "energies": {"barrier_from_above_eV": {"r²SCAN+rVV10": 4.25, "HSE06+rVV10": 4.8, "rev-vdW-DF2": 3.92, "RPBE": 3.7}, "binding_energy_eV": {"r²SCAN+rVV10": 2.06, "HSE06+rVV10": 2.26, "rev-vdW-DF2": 2.55, "RPBE": 1.72}, "top_over_the_free_atom_eV": {"r²SCAN+rVV10": 2.19, "HSE06+rVV10": 2.54, "rev-vdW-DF2": 1.37, "RPBE": 1.98}, "deepest_minimum_over_the_solid_metal_eV": {"r²SCAN+rVV10": 4.7}, "top_over_the_solid_metal_eV": {"r²SCAN+rVV10": 8.95}, "deepest_minimum_over_an_adatom_on_the_perfect_sheet_eV": {"r²SCAN+rVV10": -0.81, "HSE06+rVV10": -1.06, "rev-vdW-DF2": -1.09, "RPBE": -0.99}, "top_over_an_adatom_on_the_perfect_sheet_eV": {"r²SCAN+rVV10": 3.43, "HSE06+rVV10": 3.74, "rev-vdW-DF2": 2.84, "RPBE": 2.71}}, "agreement": {"barrier_from_above": "The 4 functionals span 1.10 eV (26% of r²SCAN+rVV10's value), and agree on the sign.", "binding_energy": "The 4 functionals span 0.83 eV (40% of r²SCAN+rVV10's value), and agree on the sign.", "top_over_the_free_atom": "The 4 functionals span 1.17 eV (53% of r²SCAN+rVV10's value), and agree on the sign."}, "rates": {"about": "log₁₀ of the passages a second of an atom at the upper landing, by Arrhenius's law with an assumed, and not calculated, attempt frequency of 10¹³ per second. It leaves out getting away on the far side, and the atom's leaving by easier ways.", "at_100_C": {"r²SCAN+rVV10": -44.4, "HSE06+rVV10": -51.8, "rev-vdW-DF2": -39.9, "RPBE": -37.0, "spread_in_decades": 14.9}, "at_400_C": {"r²SCAN+rVV10": -18.8, "HSE06+rVV10": -22.9, "rev-vdW-DF2": -16.3, "RPBE": -14.7, "spread_in_decades": 8.2}}, "landing_from_above": {"height_A": 1.53, "nearest_neighbours_A": {"C": [2.26, 2.26, 2.27, 2.32, 2.32, 2.33, 2.33]}, "guest_hirshfeld_moment_muB": 1.23, "guest_bader_charge_e": 1.31, "largest_move_of_a_sheet_atom_A": 0.5, "cell_moment_muB": {"r²SCAN+rVV10": 1.0, "HSE06+rVV10": 1.0, "rev-vdW-DF2": 1.03, "RPBE": 1.0}, "about_the_moments": "On the finer k-mesh r²SCAN+rVV10 gives the cell 1.41 μB, so these moments, and the splitting of any levels, come partly from the coarser one.", "work_function_of_the_upper_face_eV": 3.78}, "top_of_the_path": {"height_A": -0.35, "nearest_neighbours_A": {"C": [1.99, 2.02, 2.03, 2.17, 2.3, 2.37, 2.44]}, "guest_hirshfeld_moment_muB": 0.74, "guest_bader_charge_e": 1.8, "sheet_bonds_opened": ["C–C from 1.44 to 2.55 Å", "C–C from 1.49 to 3.25 Å"], "largest_move_of_a_sheet_atom_A": 1.41, "cell_moment_muB": {"r²SCAN+rVV10": 1.0, "HSE06+rVV10": 1.0, "rev-vdW-DF2": 1.0, "RPBE": 1.0}, "work_function_of_the_upper_face_eV": 4.61, "energy_of_bending_the_sheet_alone_eV": 11.83}, "path": {"about": "From above to below, in r²SCAN+rVV10, without the finer mesh. Energies count from the landing from above, and the images' include the smearing's entropy.", "steps": [{"minimum_eV": 0.0, "height_A": 1.53, "nearest_neighbours_A": {"C": [2.26, 2.26, 2.27, 2.32, 2.32, 2.33, 2.33]}}, {"hop": "climbed", "top_eV": 4.29, "images_height_A": [1.53, 1.69, 1.58, 1.3, 1.24, -0.35, -1.52, -1.67, -1.53], "images_eV": [0.0, 0.04, 1.26, 2.02, 2.22, 4.29, 1.93, 0.07, 0.0], "images_cell_moment_muB": [1.0, 3.0, 1.0, 1.0, 1.0, 1.0, 1.0, 3.0, 1.0]}, {"minimum_eV": 0.0, "height_A": -1.53, "nearest_neighbours_A": {"C": [2.26, 2.26, 2.27, 2.32, 2.32, 2.33, 2.33]}}], "crosses_this_far_from_the_axis_A": 0.5}, "structures": {"about": "Cartesian positions in Å, from r²SCAN+rVV10, of the guest and of 24 of the sheet's atoms about its way.", "cell": [[13.051, 0.0, 0.0], [0.0, 19.346, 0.0], [0.0, 0.0, 14.0]], "empty": ["C -3.27 2.38 0.04", "C -2.78 1.10 0.05", "C -1.43 0.72 0.05", "C 0.95 1.38 0.04", "C -0.44 1.71 0.04", "C 1.84 2.52 0.03", "C -0.92 3.08 0.02", "C 3.74 -1.10 0.05", "C 3.26 2.38 0.04", "C 3.26 -2.38 0.04", "C -2.31 -3.41 0.02", "C 2.89 0.00 0.06", "C 1.50 0.00 0.05", "C 3.74 1.10 0.05", "C 1.84 -2.52 0.03", "C -0.44 -1.71 0.04", "C 0.95 -1.38 0.04", "C -0.92 -3.08 0.02", "C 0.00 -4.16 0.01", "C 1.38 -3.87 0.01", "C -1.43 -0.72 0.05", "C -3.64 0.00 0.06", "C -2.78 -1.10 0.05", "C -3.27 -2.38 0.04"], "landing_from_above": ["Nb -0.12 0.00 1.23", "C -3.28 2.37 -0.20", "C -2.82 1.11 -0.36", "C -1.45 0.72 -0.45", "C 0.96 1.39 -0.29", "C -0.45 1.72 -0.31", "C 1.86 2.54 -0.15", "C -0.93 3.10 -0.14", "C 3.75 -1.10 -0.22", "C 3.26 2.39 -0.16", "C 3.26 -2.38 -0.14", "C -2.31 -3.41 -0.10", "C 2.92 0.00 -0.27", "C 1.52 0.00 -0.34", "C 3.75 1.10 -0.23", "C 1.86 -2.54 -0.14", "C -0.44 -1.72 -0.30", "C 0.96 -1.39 -0.28", "C -0.93 -3.10 -0.13", "C 0.00 -4.16 -0.03", "C 1.39 -3.87 -0.05", "C -1.45 -0.72 -0.45", "C -3.66 0.00 -0.34", "C -2.82 -1.11 -0.35", "C -3.28 -2.37 -0.19"], "top_of_the_path": ["Nb 0.13 -0.45 -0.28", "C -3.23 2.34 -0.47", "C -2.72 1.05 -0.38", "C -1.40 0.79 -0.77", "C 1.05 1.56 -1.14", "C -0.43 1.81 -1.00", "C 1.92 2.64 -0.85", "C -0.89 3.16 -0.76", "C 3.66 -1.11 -0.23", "C 3.32 2.41 -0.71", "C 3.18 -2.32 0.28", "C -2.39 -3.47 0.82", "C 2.92 0.03 -0.74", "C 1.67 0.24 -1.33", "C 3.79 1.12 -0.61", "C 1.79 -2.58 0.71", "C -0.54 -1.97 1.32", "C 0.85 -1.63 1.20", "C -1.00 -3.26 0.99", "C -0.04 -4.27 0.79", "C 1.36 -3.95 0.71", "C -1.42 -0.85 1.18", "C -3.52 0.00 0.17", "C -2.74 -1.06 0.77", "C -3.30 -2.36 0.75"]}, "run_times": ["relaxation with r²SCAN+rVV10 in our DFT code (2 atoms): 4 s on 8 vCPUs (AMD EPYC).", "starting structures, relaxed by the learned potential PET-MAD-S 1.6 (96 atoms): 95 s on 4 vCPUs (AMD EPYC).", "relaxation with r²SCAN+rVV10 in our DFT code (96 atoms): 37 s on 16 vCPUs (AMD EPYC).", "r²SCAN+rVV10 relaxations in our DFT code, with searches for lower electronic states, 7 runs (96 to 97 atoms): 43 to 796 s each on 16 vCPUs (AMD EPYC).", "a search for resting places and paths, by the learned potential PET-MAD-S 1.6 (97 atoms): 2,470 s on 8 vCPUs (AMD EPYC).", "r²SCAN+rVV10 climbing elastic band in our DFT code, with a search for lower electronic states at its top (97 atoms): 2,262 s on 16 vCPUs (AMD EPYC).", "single points in our DFT code, with searches for lower electronic states, by r²SCAN+rVV10, rev-vdW-DF2, RPBE, 4 runs (1 to 97 atoms): 84 to 868 s each on 16 vCPUs (AMD EPYC).", "HSE06+rVV10 single point in our DFT code, started from r²SCAN+rVV10's, with searches for lower electronic states, 4 runs (1 to 97 atoms): 17 to 40 s each on one H200.", "single points in our DFT code, with searches for lower electronic states, by r²SCAN+rVV10 (96 atoms): 250 s on 16 vCPUs (AMD EPYC).", "r²SCAN+rVV10 relaxation of the solid metal in our DFT code (1 atoms): 16 s on 8 vCPUs (AMD EPYC)."]}